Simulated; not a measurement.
{"formula": "MnPt2Zn", "space_group": "I4/mmm", "property": "orbital make-up of the electronic states", "method": {"name": "r²SCAN, with Löwdin's projections of the states", "program": "our DFT code", "known_error": "In our tests on 61 crystals, our DFT code and VASP agreed within 0.05 eV on a centre and 1 point on a share nine times in ten, but another choice of orbitals often changes a share by 10 to 60% of itself, and typically moves a centre by 0.1 eV, or by 0.3 for an early metal's d and 0.7 for a metal's p."}, "notes": ["Our DFT code projects the states on free atoms' orbitals, made orthogonal by Löwdin's method, and our own script averages over energy, so counts and shares are approximate.", "A shell's centre is the mean energy of the middle 80% of its filled states, over all its element's atoms, and its marks are the means around their 10% and 90% points. Its count includes its share of the bonds, so a formally empty shell has one too.", "In our tests against measurement (in arXiv:1505.05245 and arXiv:2007.11150), r²SCAN put the d states of Zn and Cd 1.6 to 3.2 eV too high.", "Energies are from the Fermi level, and states are counted down to −12 eV, or −17 for Zn 3d. A shell may have gaps between its marks, so its centre is a mean and needn't be a level. Weight in a distant band can pull a mark far out, and the centre too.", "Densities of states are of both spins, and are converged to about 5%, except beside narrow peaks and in dips. Those at the Fermi level are averaged over about 0.1 eV, so beside a steep edge they take in its tail.", "These states are calculated without spin–orbit coupling, which would split Pt 5d.", "The remaining notes are on the crystal's structure and ground state.", "r²SCAN can give a metal moments that are too large, or that the real one lacks, and can choose the wrong order."], "caution": "Some of these results are doubtful; see the notes after them.", "structure": {"cell": {"a": 4.033, "c": 7.105}, "sites": [["Mn", "2a", 0, 0, 0], ["Pt", "4d", 0, 0.5, 0.25], ["Zn", "2b", 0, 0, 0.5]], "relaxed_in": "r²SCAN", "starting_structure": "a calculated one from the Open Quantum Materials Database"}, "values": {"filled_shells": {"Mn 3d": {"electrons_per_atom": 5.5, "centre_eV": -3.34, "lower_mark_eV": -5.4, "upper_mark_eV": -1.4}, "Pt 5d": {"electrons_per_atom": 9.2, "centre_eV": -3.66, "lower_mark_eV": -6.0, "upper_mark_eV": -1.6}, "Zn 3d": {"electrons_per_atom": 10.0, "centre_eV": -7.55, "lower_mark_eV": -7.8, "upper_mark_eV": -6.4}}, "states_at_the_fermi_level_per_eV_per_atom": 0.2, "mean_states_per_eV_per_atom_in_ranges_from_the_fermi_level": {"−1.5 to 0 eV": 0.47, "−0.3 to 0 eV": 0.18, "0 to 0.3 eV": 0.2, "0 to 1.5 eV": 0.44}, "shares_at_the_fermi_level_percent": {"Pt 5d": 29, "Mn 3d": 18, "Zn 3d": 1, "the rest": 53}, "states_at_the_fermi_level_per_eV_per_atom_of_its_element": {"Mn 3d": 0.14, "Pt 5d": 0.12, "Zn 3d": 0.007}}, "ground_state": {"method": "r²SCAN", "program": "our DFT code", "energy_above_hull_meV_per_atom": 0, "magnetic_order": "antiferromagnetic"}, "notes_on_the_results": {"notes": ["Within 1.5 eV of the Fermi level the density of states, per eV and atom and averaged over about 0.1 eV, is highest (1.06) at −1.25 eV. Within 1.5 eV of the Fermi level it is lowest (0.16) at −0.25 eV.", "The rest of the states lies in shells that aren't named, such as most elements' outer s, or in no orbital, as between the atoms. At the Fermi level it is so large that the named shells are a poor description. Most metals' empty p shells aren't projected on, so their neighbours' counts and shares take in part of that weight."]}, "run_times": {"this_property": ["Our DFT code, r²SCAN single point with density of states (8 atoms, 405 k-points, 2,560-point k-mesh for the density of states, spin-polarised): 17 s on 16 vCPUs (AMD EPYC)."]}}